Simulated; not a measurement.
{"formula": "Ba3Zr2S7", "space_group": "P4_2/mnm", "property": "relaxed structure and ground state", "method": {"name": "BEEF-vdW", "program": "VASP 6.6.1", "in_general": "The crystal is relaxed with density functional theory in VASP, a plane-wave PAW code, using BEEF-vdW, a nonlocal van der Waals functional that was trained on molecules, solids and surfaces, with spin. DFT starts from a learned potential's guess (PET-MAD or PET-OMat) where that lies near the starting structure, and from the starting structure too where the guess goes far. A few collinear magnetic orders are tried wherever a moment survives, and the relaxation keeps the starting symmetry unless such an order lowers it. All this is at 0 K, for perfectly ordered crystals, without zero-point energy, spin–orbit coupling or a Hubbard U. VASP gives the energies, forces and stresses, and our own optimiser moves the atoms and the cell, with the stress corrected for the finite cutoff."}, "structure": {"cell": {"a": 7.164, "c": 25.572}, "sites": [["Ba", "4f", 0.2456, 0.2456, 0], ["Ba", "8j", 0.2645, 0.2645, 0.1813], ["Zr", "8j", 0.2509, 0.2509, 0.4001], ["S", "4e", 0, 0, 0.1125], ["S", "4e", 0, 0, 0.418], ["S", "4g", 0.2064, 0.7936, 0], ["S", "8h", 0, 0.5, 0.0958], ["S", "8j", 0.2151, 0.2151, 0.3023]], "relaxed_in": "BEEF-vdW", "starting_structure": "a measured one from the Crystallography Open Database", "before_relaxation": {"space_group": "P4_2/mnm", "cell": {"a": 7.057, "c": 25.371}, "sites": [["Ba", "4f", 0.2462, 0.2462, 0], ["Ba", "8j", 0.2605, 0.2605, 0.1815], ["Zr", "8j", 0.2503, 0.2503, 0.4002], ["S", "4e", 0, 0, 0.1089], ["S", "4e", 0, 0, 0.4159], ["S", "4g", 0.2141, 0.7859, 0], ["S", "8h", 0, 0.5, 0.0955], ["S", "8j", 0.2218, 0.2218, 0.302]]}}, "values": {"volume_Å3_per_atom": 27.34, "density_g_per_cm3": 4.14, "formation_energy_eV_per_atom": -1.965, "band_gap_eV": 0.94, "least_direct_gap_eV": 1.04, "magnetic_order": "none"}, "measured": ["Measured at 153 K: a = 7.057 Å and c = 25.371 Å (Hung et al., Acta Crystallographica C, 1997; COD 2006288). The relaxed volume is 3.9% larger. In the measured cell, the relaxed fractional coordinates put every atom within 0.10 Å of its measured place."], "notes_on_the_results": {"notes": ["Relaxed Ba₃Zr₂S₇: space group P4_2/mnm, 48 atoms in the primitive cell, 27.34 Å³ per atom, 4.14 g/cm³", "Neighbours: Ba1 has 12 S at 3.25 to 3.94 Å [BaS₁₂ cuboctahedron]. Ba2 has 9 S (7 at 3.13 to 3.48 and 2 at 3.96 Å). Zr has 6 S at 2.53 to 2.59 Å [ZrS₆ octahedron]. S1 and S3 have 2 Zr at 2.54 to 2.59 Å (161 to 165° apart) and 4 Ba (2 at 3.20 to 3.25 and 2 at 3.80 to 3.94 Å). S2 and S4 have 2 Zr at 2.53 to 2.58 Å (160 to 175° apart) and 4 Ba at 3.32 to 3.52 Å. S5 has 1 Zr at 2.53 Å and 5 Ba (1 at 3.13, 2 at 3.26 and 2 at 3.96 Å).", "Formation energy: −1.965 eV per atom, from bcc Ba (space group Im-3m), hcp Zr (space group P6_3/mmc) and orthorhombic S₈ (space group Fddd).", "Magnetism: no moments survive from a start with parallel spins.", "Band gap (BEEF-vdW): 0.94 eV, indirect, from M to Γ. The least direct gap is 1.04 eV, at Γ."]}, "run_times": {"this_calculation": ["The learned potential PET-MAD, first guess at the structure, which DFT may not use (48 atoms): 22 s on 4 vCPUs (AMD EPYC).", "VASP, BEEF-vdW single point, 3 runs (48 atoms): from 8.7 min (9 k-points, spin-polarised, light settings) to 26 min (64 k-points) on 32 vCPUs, summing to 44 min.", "The learned potential PET-OMat, finite-difference Hessian to precondition DFT's relaxation (48 atoms): 10 s on 4 vCPUs (AMD EPYC).", "VASP, BEEF-vdW relaxation (48 atoms, 16 k-points, 4 steps): 39 min on 32 vCPUs (AMD EPYC).", "VASP, BEEF-vdW single point with band energies (48 atoms, 18 k-points, bands at 30 k-points): 24 min on 32 vCPUs (AMD EPYC).", "Together these used 57 vCPU-hours."]}}